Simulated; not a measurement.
{"formula": "Zn5Ga2", "space_group": "Ibam", "property": "Bader charges", "method": {"name": "r²SCAN, with Bader's analysis of the density", "program": "our DFT code", "known_error": "In our tests on over 100 crystals, our DFT code's and VASP's mean charges of an element differed by 0.01 e in the median, and by about 0.3 e at most, in perchlorates, where our DFT code's match a calculation with all the electrons."}, "notes": ["Sites are numbered by element in the order of the structure's list, and are given only where an element's atoms differ by 0.05 e or more.", "A Bader charge is not an oxidation state: in a salt it's usually smaller, and in an alloy it also counts how the atoms share the space.", "Our own script averages the atoms' charges, and gives any maximum of the density on a bond between two like atoms of a non-metal or metalloid to those atoms.", "Electrons between the atoms, as in an electride, count as an atom's unless the density has a maximum there."], "caution": "The crystal's structure or ground state is in some doubt; see the notes after the results.", "values": {"mean_charges_e": {"Zn": -0.01, "Ga": 0.02}, "charges_of_unlike_sites_e": {"Zn1": -0.01, "Zn2": 0.07, "Zn3": -0.09}, "mean_basin_volumes_Å3": {"Zn": 15.3, "Ga": 17.4}}, "structure": {"cell": {"a": 6.443, "b": 13.706, "c": 5.048}, "sites": [["Zn", "4a", 0, 0, 0.25], ["Zn", "8g", 0, 0.2527, 0.25], ["Zn", "8j", 0.2617, 0.3708, 0], ["Ga", "8j", 0.1512, 0.5724, 0]], "relaxed_in": "r²SCAN", "starting_structure": "a guess, made by putting other elements into another crystal's structure, and relaxing or resizing it with learned potentials"}, "ground_state": {"method": "r²SCAN", "program": "our DFT code", "energy_above_hull_meV_per_atom": 80, "magnetic_order": "none"}, "notes_on_the_results": {"notes": ["The remaining notes are on the crystal's structure and ground state.", "Another structure of this formula, one from Alexandria in space group I4/mmm, lies 17 meV per atom below the crystal."]}, "run_times": {"this_property": ["Our DFT code, r²SCAN single point with Bader charges (14 atoms, 432 k-points): 34 s on 16 vCPUs (Intel Xeon)."]}}